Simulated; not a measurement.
{"formula": "BaAgSn2S4", "space_group": "Cmcm", "property": "relaxed structure and formation energy", "method": {"name": "r²SCAN+rVV10", "program": "dft"}, "notes": ["A learned potential took the relaxation's first steps, and DFT finished it. No distortion of lower symmetry was looked for, except any that an order of spins or orbitals brings, so the crystal may be unstable against one.", "The values with spin–orbit coupling rest on a further run, with no atom moved. All the others leave it out.", "The hull is built from a list of measured and predicted phases of these elements, in the same method. Most of those were relaxed by a learned potential and then loosely by DFT, which in a few left the potential's cell as it was.", "In our tests the cohesive energies of 22 transition metals missed by 0.4 eV per atom on average, and a compound carries its elements' errors in proportion.", "The states at the Fermi level are averaged over about 0.1 eV.", "A label such as S1 counts that element's sites, in the structure's order.", "Our list of phases has no other structure of this formula, so none was compared."], "values": {"formation_energy_eV_per_atom": -0.871, "energy_above_hull_meV_per_atom": 117, "cohesive_energy_eV_per_atom": 3.95, "band_gap_eV": 0.0, "states_at_fermi_level_per_eV_per_atom": 0.36, "unenhanced_sommerfeld_coefficient_mJ_per_K2_per_mol_of_atoms": 0.85, "density_g_per_cm3": 5.2, "volume_Å3_per_atom": 24.4, "magnetic_order": "none", "formation_energy_with_spin_orbit_eV_per_atom": -0.865, "band_gap_with_spin_orbit_eV": 0.0, "states_at_fermi_level_with_spin_orbit_per_eV_per_atom": 0.36, "dimensions_of_bonding": 3, "is_polar": false, "nearest_neighbours_Å": {"Ag–S": 2.46, "Sn–S": 2.66, "Ba–S": 3.1}, "neighbours": {"Ag": "4 S (2 at 2.46 and 2 at 2.54 Å) [AgS₄ tetrahedron, angles 104 to 117°]", "Ba": "8 S (2 at 3.10, 4 at 3.25 and 2 at 3.87 Å) and 3 Ag (1 at 3.56 and 2 at 3.67 Å) [1 more S at 4.29 Å]", "Sn": "6 S at 2.66 to 2.93 Å [SnS₆ octahedron, uneven bonds, angles 85 to 97°]", "S1": "4 Sn at 2.80 Å and 2 Ba at 3.87 Å", "S2": "2 Ag at 2.46 Å (117° apart), 2 Sn at 2.93 Å and 2 Ba at 3.10 Å", "S3": "1 Ag at 2.54 Å, 3 Sn (1 at 2.66 and 2 at 2.91 Å) and 2 Ba at 3.25 Å"}, "shortest_distances_of_other_pairs_Å": {"Ag–Sn": 3.48, "Sn–Sn": 3.71}, "lowest_mixture_of_other_formulas": [{"formula": "BaSnS3", "space_group": "Pnma", "share_of_atoms": 0.625, "formation_energy_eV_per_atom": -1.373, "structure_is_from": "the Materials Project"}, {"formula": "SnS", "space_group": "Pnma", "share_of_atoms": 0.25, "formation_energy_eV_per_atom": -0.522, "structure_is_from": "the Materials Project"}, {"formula": "Ag", "share_of_atoms": 0.125}], "energy_above_that_mixture_meV_per_atom": 117}, "structure": {"cell": {"a": 4.196, "b": 13.149, "c": 14.154}, "sites": [["Ag", "4c", 0, 0.1515, 0.25], ["Ba", "4c", 0, 0.8805, 0.25], ["Sn", "8f", 0, 0.3716, 0.5547], ["S", "4a", 0, 0, 0], ["S", "4c", 0, 0.554, 0.25], ["S", "8f", 0, 0.2702, 0.1083]], "relaxed_in": "r²SCAN+rVV10", "before_relaxation": {"source": "a calculated one from the Alexandria database", "space_group": "Cmcm", "cell": {"a": 4.23, "b": 13.38, "c": 14.318}, "sites": [["Ag", "4c", 0, 0.1513, 0.25], ["Ba", "4c", 0, 0.881, 0.25], ["Sn", "8f", 0, 0.3715, 0.5545], ["S", "4a", 0, 0, 0], ["S", "4c", 0, 0.554, 0.25], ["S", "8f", 0, 0.2698, 0.1088]]}}, "notes_on_the_results": {"notes": ["Through its 4 S, Ag shares edges with 3 Ba and 4 Sn, and corners with 2 Ag (Ag–S–Ag 117°), 2 Ba and 2 Sn. Through its 8 S, Ba shares faces with 2 Ba, edges with 3 Ag and 10 Sn, and corners with 2 Ag, 2 Ba and 4 Sn. Through its 6 S, Sn shares edges with 2 Ag, 5 Ba and 5 Sn, and corners with 1 Ag, 2 Ba and 3 Sn (Sn–S–Sn 141 to 180°).", "The formation energy is relative to fcc Ag, bcc Ba, grey Sn and orthorhombic S₈.", "No lower state came from starting with parallel or opposed spins."], "on_the_method": {"known_error": "On compounds with a large volume per atom in our tests, it missed measured formation enthalpies by 0.06 eV per atom and volumes by 1.7% on average. Its competing phases and elements may have used any of our builds. Put on one zero, their energies agreed within 0.13 meV per atom in nine of ten, but about one magnetic run in fifty ended in another state."}}, "run_times": {"relaxation_and_ground_state": ["The learned potential PET-MAD, first guess at the structure, which DFT may not use (16 atoms): 14 s on 4 vCPUs (AMD EPYC).", "r²SCAN+rVV10 single point, 2 runs (16 atoms): 17 s (96 k-points, light settings) and 27 s (24 k-points, spin-polarised) on 4 vCPUs (Intel Xeon).", "r²SCAN+rVV10 single point, 9 runs: from 8 s (16 atoms, 96 k-points, spin-polarised, light settings) to 71 s (32 atoms, 48 k-points, spin-polarised, light settings) on 16 vCPUs, summing to 3.6 min.", "r²SCAN+rVV10 relaxation (16 atoms, 96 k-points, 5 steps): 13 s on 16 vCPUs (AMD EPYC).", "r²SCAN+rVV10 single point with band energies (16 atoms, 180 k-points, bands at 130 k-points): 47 s on 16 vCPUs (Intel Xeon).", "r²SCAN+rVV10 single point with density of states (16 atoms, 54 k-points, 432-point k-mesh for the density of states): 17 s on 16 vCPUs (AMD EPYC).", "r²SCAN+rVV10+SOC single point with density of states (16 atoms, 54 k-points, 432-point k-mesh for the density of states): 35 s on 16 vCPUs (AMD EPYC).", "Together these used 92 vCPU-minutes."]}}